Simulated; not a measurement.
{"formula": "BiCoSe", "space_group": "Pmn2_1", "property": "plasma frequency and Fermi velocity", "method": {"name": "r²SCAN", "program": "The DFT code and BoltzTraP2 26.3.1", "known_error": "In our tests on 28 metals, its plasma frequencies missed the measured ones by 13% in the median and were mostly too high, most of all in the magnets Fe and FeSn, at 1.7 and 2.6 times the measured."}, "notes": ["BoltzTraP2 interpolated the bands from 632 irreducible k-points. The sums over the Fermi surface are at 300 K, without spin–orbit coupling, averaged over magnetic domains. The plasma frequency is Drude's, unscreened. All electrons are taken to have one mean free path λ, which isn't calculated. Correlations that make electrons heavier are left out.", "These are the figures of the magnetic order that is given, and can change much with that order.", "The remaining notes are on the crystal's structure and ground state.", "r²SCAN puts the magnetic metals Cr, Fe and Co too low in energy beside many of their compounds, so this crystal's energy above the hull may be too high."], "caution": "Some of these results are doubtful; see the notes after them.", "values": {"plasma_frequency_eV": 1.09, "rms_fermi_velocity_1e5_m_per_s": 2.3, "resistivity_times_mean_free_path_1e-16_ohm_m2": 101, "lowest_plasma_frequency_eV": 0.82, "highest_plasma_frequency_eV": 1.32, "resistivity_times_mean_free_path_along_best_axis_1e-16_ohm_m2": 74.1, "resistivity_times_mean_free_path_along_worst_axis_1e-16_ohm_m2": 152}, "structure": {"cell": {"a": 3.773, "b": 5.176, "c": 6.139}, "sites": [["Bi", "2a", 0, 0.0278, 0], ["Co", "2a", 0, 0.283, 0.3616], ["Se", "2a", 0, 0.4604, 0.7225]], "relaxed_in": "r²SCAN", "starting_structure": "a calculated one from the Alexandria database"}, "ground_state": {"method": "r²SCAN", "program": "dft", "energy_above_hull_meV_per_atom": 98, "magnetic_order": "antiferromagnetic"}, "notes_on_the_results": {"notes": ["The plasma frequency is 1.32 eV along a, 1.08 along c and 0.82 along b, with a root mean square of 1.09. On their own k-mesh, these sums have 0.17 states per eV and atom at the Fermi level.", "The resistivity times λ is 74.1 × 10⁻¹⁶ Ω m² along a, 103 along c and 152 along b, with a harmonic mean of 101.", "In this method it has few carriers, whose number rests on a slight overlap of the bands, so these figures are only rough.", "The remaining notes are on the crystal's structure and ground state.", "DFT often gives a metal weak moments that the real one lacks, so this one's may not be real."]}, "run_times": {"this_property": ["r²SCAN single point with band energies, 5 runs (12 atoms, 8×8×8 k-mesh, spin-polarised): from 52 s (bands at 89 k-points) to 2.6 min (bands at 320 k-points) on 16 vCPUs (AMD EPYC), summing to 9.4 min.", "BoltzTraP2, band interpolation and Boltzmann transport, 3 runs (12 atoms): from 4 s (8 bands, 89 irreducible k-points) to 5 s (10 bands, 632 irreducible k-points) on 4 vCPUs (AMD EPYC), summing to 13 s.", "Together these used 2.5 vCPU-hours."]}}